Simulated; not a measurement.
{"fragment": "SiH4", "formula": "SiH4", "covered_by": "F*, 16 in the cell, or 10.1 a nm²", "face": "MnP-type RhSi(011)", "about": "Part of a network of reactions for the thermal atomic layer deposition of RhSi on itself. The slab was cut from the crystal at rev-vdW-DF2's lattice (a = 5.570, b = 3.107, c = 6.393 Å), and is 7.0 Å thick, with its lowest 50% of atoms held and Si outermost. In rev-vdW-DF2 it had the lowest surface energy of 38 endings of 9 low-index faces that aren't polar, each in its smallest cell, at chemical potentials midway between those of the film's equilibria with its two neighbouring solids. In rev-vdW-DF2's tests of this slab with Cl, CO and an adatom, a finer k-mesh than the energies' moved an energy of adsorption by up to 0.02 eV (1.2%), and more held layers by 0.05 eV (3.8%), where the percentages are of those energies' mean size. The film is taken to be this form of the crystal, though it may grow in another, or be amorphous.", "method": "Plane-wave PAW DFT in our DFT code. rev-vdW-DF2 made the structures and vibrations, from starts that learned potentials proposed, and r²SCAN+rVV10, optB88-vdW and RPBE are single points on those structures. optB88-vdW is close kin to rev-vdW-DF2, so their agreement shows little. RPBE has no dispersion, so it binds large fragments too weakly, to the slab and to each other. A star marks what is adsorbed. Energies are electronic, with no zero-point energy unless they say so. PET-MAD ran with D3 dispersion. The slab is Rh48Si48, with its lowest 48 atoms held, in a cell of 1.58 nm² by 25 Å, with a dipole correction. Its k-mesh is 2×2 shifted for structures and 2×2 shifted for energies, which are extrapolated from a Gaussian smearing of 0.2 eV. Each energy had a search for lower electronic states. rev-vdW-DF2's also tested for a magnet, and the other methods have spin only where it found one. In a bond or a structure the slab's atoms are marked (s) and the layer's (l), and z is from the slab's highest atom under the layer alone. Atoms count as bonded within 1.22 times the sum of their covalent radii plus 0.1 Å, and hollows of different stacking aren't told apart. Wavenumbers are with the slab held still, so by the reduced mass the stretch of a bond to one of its atoms is too low, by up to about half where that atom is much the lighter. The layer is held still too, so the stretch of a heavy atom's bond to one of its light atoms can be several times too low. The layer's copies are spectators, and whatever the equation names is added to them. Every structure has that same count, which stay whole on the slab but are arranged anew, and its energy is taken against the layer alone, as its own search arranged it, which needn't be the lowest way. What is added can squeeze the spectators into the rest of a small cell, which can cost more than on a wide face at this coverage. Only a metal atom that is added, bare or in a complex, may bond to spectators, and not if one of its ligands is their like. Any other bond to one counts as another species, and so as another step. Whether such a layer would form, or last at a process's temperature, isn't tested here.", "the_layer_alone_in_rev-vdW-DF2": {"copies_by_their_bonds": {"F to 1 Si": 13, "F to 1 Rh and 1 Si": 3}, "it_rebuilds_the_face": "It moves atoms of the slab by up to about 1.8 Å."}, "known_errors": ["Against 9 binding energies of H, O and small molecules on Ru, Rh and Ir, derived from measurements, the mean absolute error was 0.33 eV (29% of the mean size) in rev-vdW-DF2, 0.49 (43%) in r²SCAN+rVV10, 0.33 (29%) in optB88-vdW and 0.29 (25%) in RPBE. In rev-vdW-DF2, all of them were too strong. RPBE's error is mostly that of NH₃ and two alkanes, which it binds too weakly or not at all. In rev-vdW-DF2, 7 differences between them of over 0.2 eV (0.61 on average) were 25% off, and 100% had the right sign. So rev-vdW-DF2 missed our pass mark (0.2 eV and 25%, with differences under 50% off and 85% right in sign). Trends between faces are barely tested. No measured case had a halogen, a precursor or a large ligand, or was on Mo or a compound.", "That check is of clean faces. Among spectators only two values were checked, water's binding among O on Ru and CO's barrier to burning among O on Rh (with 0.44 of a layer, against the measured 0.5), and the mean absolute error was 0.18 eV (20% of the mean size) in rev-vdW-DF2, 0.33 (37%) in r²SCAN+rVV10, 0.18 (21%) in optB88-vdW and 0.27 (30%) in RPBE. These are too few for a pass.", "A lower arrangement may exist. A fragment that is no step's reactant has seldom had such a start.", "Of 161 random states and tops on covered faces, a search twice as long from another seed found one lower by over 0.1 eV for 29 (18%), by 1.12 eV at most, and only a higher one for 25. It found one for 1 of the 2 that had none.", "In 14 random cases with no spin in the narrower cells, VASP's r²SCAN+rVV10 gave the saddles' heights over their two ends within 0.008 eV of this program's on average (1.0% of their mean size), and 0.04 eV at worst."], "search": "The learned potential PET-MAD relaxed 112 starts, and then 96 changes to the lowest. The starts brought the free molecule down onto the layer or into a hole in it, or took its poses from the clean face, so a lower form may lie behind a barrier. Some were set aside, as one of the slab's atoms left its site (9 starts); it broke up (7 starts); it bonded to a spectator (4 starts); a spectator rose out of contact with the slab (3 starts). Another learned potential relaxed the lowest again. DFT relaxed 6 of the proposed structures.", "reaction": "SiH4(g) → SiH4*", "its_energy_eV": {"covered": {"rev-vdW-DF2": -0.55, "r²SCAN+rVV10": -0.61, "optB88-vdW": -0.6, "RPBE": 0.15, "range": "0.76 eV, 159% of their mean size (0.06 eV without RPBE)", "signs": "differ, but only by RPBE's"}, "clean": {"rev-vdW-DF2": -0.42, "r²SCAN+rVV10": -0.51, "optB88-vdW": -0.37, "RPBE": 0.14}}, "rise_from_the_clean_face_eV": {"rev-vdW-DF2": -0.14, "r²SCAN+rVV10": -0.11, "optB88-vdW": -0.24, "RPBE": 0.01, "range": "0.25 eV, 200% of their mean size (0.13 eV without RPBE)", "signs": "too near zero to tell"}, "in_rev-vdW-DF2": {"bonded": "H to 1 Rh", "bonded_on_the_clean_face": "Si to 1 Rh; H to 1 Rh", "bonds_to_the_slab_Å": {"H3–Rh(s)": [1.89]}, "own_bonds_Å": {"Si1–H2": 1.48, "Si1–H3": 1.58, "Si1–H4": 1.48, "Si1–H5": 1.48}, "bader_charge_e": 0.19, "bader_charges_e": {"Si1": 2.59, "H2": -0.62, "H3": -0.56, "H4": -0.61, "H5": -0.61}, "work_function_eV": {"the_layer_alone": 6.76, "with_it": 6.38}, "wavenumbers_cm-1": "83 109 138 207 256 326 778 792 828 910 929 1777 2207 2238 2250", "to_the_nearest_spectators_Å": ["Si1–F(l) 3.07", "Si1–F(l) 3.26", "Si1–F(l) 3.29"], "structure_Å": "Si1 0.00 0.00 1.54; H2 -0.16 1.45 1.81; H3 0.14 -0.08 -0.03; H4 -1.21 -0.80 1.84; H5 1.23 -0.57 2.13; Rh(s) 0.80 -0.36 -1.78; F(l) 2.75 0.94 0.56; F(l) -3.06 0.52 0.57; F(l) 1.74 -2.63 0.59"}, "notes": ["SiH4* is bound differently on the clean face (Si to 1 Rh; H to 1 Rh), so the two faces' values are of unlike states."], "doubts": ["Some of these results are doubtful; see the notes after them."], "notes_on_the_results": {"doubts": ["SiH4*, with the layer, moves an atom of the slab by about 1.72 Å, so it doesn't simply lie on the face as that was cut.", "In rev-vdW-DF2 1 of 6 starts of SiH4* didn't stay as they were. The lowest of those became SiH3* + H*, 0.37 eV above the given state, which may be short-lived.", "On PET-MAD 14 of 112 starts of SiH4* broke up, so it may split where it reaches the slab, as most of those starts put it in a ready hole in the layer. Its state is only the lowest that stayed whole."]}, "run_times": ["a search for a fragment's layers with the learned potential PET-MAD (128 atoms): 7,575 s on 16 vCPUs (AMD EPYC).", "anneals by molecular dynamics, and relaxations with a learned potential, and not DFT (112 atoms): 118 s on one shared H100.", "relaxations with a learned potential, and not DFT, 2 runs (112 to 117 atoms): 2 to 3 s each on one shared H100.", "rev-vdW-DF2 relaxation of a slab in our DFT code, 11 runs (112 to 117 atoms): 117 to 687 s each on 16 vCPUs (AMD EPYC, Intel Xeon).", "rev-vdW-DF2 single point on a slab in our DFT code, with a search for lower electronic states, 9 runs (112 to 117 atoms): 35 to 837 s each on 16 vCPUs (AMD EPYC, Intel Xeon).", "a search for a fragment's poses with the learned potential PET-MAD (101 atoms): 139 s on 16 vCPUs (AMD EPYC).", "a search for a fragment's poses among spectators with the learned potential PET-MAD (117 atoms): 1,653 s on 16 vCPUs (AMD EPYC).", "r²SCAN+rVV10 single point on a slab in our DFT code, with a search for lower electronic states, 5 runs (112 to 117 atoms): 165 to 305 s each on 16 vCPUs (AMD EPYC, Intel Xeon).", "optB88-vdW single point on a slab in our DFT code, with a search for lower electronic states, 5 runs (112 to 117 atoms): 39 to 143 s each on 16 vCPUs (AMD EPYC, Intel Xeon).", "RPBE single point on a slab in our DFT code, with a search for lower electronic states, 5 runs (112 to 117 atoms): 27 to 75 s each on 16 vCPUs (AMD EPYC, Intel Xeon).", "rev-vdW-DF2 force constants of an adsorbate by finite differences in our DFT code (117 atoms): 555 s on 16 vCPUs (AMD EPYC).", "rev-vdW-DF2 relaxation with a molecule's height held in our DFT code, with the learned potential PET-MAD choosing the steps, 2 runs (117 atoms): 115 to 124 s each on 16 vCPUs (AMD EPYC)."]}